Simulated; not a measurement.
{"formula": "Ba2Ir4Si5", "space_group": "Cmcm", "property": "relaxed structure and formation energy", "method": {"name": "r²SCAN", "program": "our DFT code", "known_error": "On alloys and other crystals with few anions or none in our tests, it missed measured formation enthalpies by 0.05 eV per atom and volumes by 1.5% on average. Its competing phases and elements may have used any of our builds. Put on one zero, their energies agreed within 0.13 meV per atom in nine of ten, but about one magnetic run in fifty ended in another state."}, "notes": ["A learned potential took the relaxation's first steps, and DFT finished it. No distortion of lower symmetry was looked for, except any that an order of spins or orbitals brings, so the crystal may be unstable against one.", "The values with spin–orbit coupling rest on a further run, with no atom moved. All the others leave it out. In our tests on six compounds, our DFT code and VASP differed by 0.01 eV per atom on average in the coupling's effect on the formation energy.", "The hull is built from a list of measured and predicted phases of these elements, in the same method. Most of those were relaxed by a learned potential and then loosely by DFT, which in a few left the potential's cell as it was.", "In our tests the cohesive energies of 22 transition metals missed by 0.4 eV per atom on average, and a compound carries its elements' errors in proportion.", "A label such as Ir1 counts that element's sites, in the structure's order.", "The formation energy is relative to bcc Ba, fcc Ir and diamond Si.", "Our list of phases has no other structure of this formula, so none was compared.", "In an intermetallic compound, boride, carbide or silicide of a transition metal, the gap in r²SCAN can be too wide as well as too narrow."], "caution": "Some of these results are doubtful; see the notes after them.", "values": {"formation_energy_eV_per_atom": -0.833, "energy_above_hull_meV_per_atom": 42, "cohesive_energy_eV_per_atom": 5.92, "band_gap_eV": 0.39, "gap_is_direct": false, "least_direct_gap_eV": 0.49, "density_g_per_cm3": 9.4, "volume_Å3_per_atom": 19.02, "magnetic_order": "none", "formation_energy_with_spin_orbit_eV_per_atom": -0.818, "band_gap_with_spin_orbit_eV": 0.37, "least_direct_gap_with_spin_orbit_eV": 0.51, "dimensions_of_bonding": 3, "is_polar": false, "nearest_neighbours_Å": {"Ir–Si": 2.32, "Ba–Si": 3.32}, "neighbours": {"Ba": "10 Si at 3.32 to 3.63 Å, 4 Ir (2 at 3.38 and 2 at 3.57 Å) and 2 Ba at 3.47 Å", "Ir1": "5 Si at 2.35 to 2.55 Å, 3 Ir (1 at 2.66 and 2 at 2.98 Å) and 2 Ba at 3.38 Å", "Ir2": "5 Si (1 at 2.32, 3 at 2.44 and 1 at 2.56 Å), 3 Ir (1 at 2.74 and 2 at 2.98 Å) and 2 Ba at 3.57 Å", "Si1": "4 Ir (2 at 2.55 and 2 at 2.56 Å), 4 Si (2 at 2.93 and 2 at 2.99 Å) and 4 Ba at 3.63 Å", "Si2": "4 Ir (1 at 2.35, 1 at 2.42 and 2 at 2.44 Å), 2 Si at 2.62 and 2.93 Å and 4 Ba (2 at 3.32 and 2 at 3.55 Å)", "Si3": "4 Ir (1 at 2.32, 1 at 2.44 and 2 at 2.48 Å), 1 Si at 2.99 Å and 4 Ba (2 at 3.37 and 2 at 3.46 Å)"}, "lowest_mixture_of_other_formulas": [{"formula": "BaIr2Si2", "space_group": "P2_1/c", "share_of_atoms": 0.844, "formation_energy_eV_per_atom": -0.958, "structure_is_from": "the Materials Project"}, {"formula": "BaIr2Si9", "space_group": "C2/c", "share_of_atoms": 0.156, "formation_energy_eV_per_atom": -0.426, "structure_is_by_analogy": true}], "energy_above_that_mixture_meV_per_atom": 42}, "structure": {"cell": {"a": 11.123, "b": 6.621, "c": 11.364}, "sites": [["Ba", "8e", 0.2033, 0, 0], ["Ir", "8f", 0, 0.3038, 0.1328], ["Ir", "8g", 0.1232, 0.649, 0.25], ["Si", "4c", 0, 0.975, 0.25], ["Si", "8f", 0, 0.3457, 0.5725], ["Si", "8g", 0.1881, 0.2975, 0.25]], "relaxed_in": "r²SCAN", "before_relaxation": {"source": "a guess, made by putting other elements into another crystal's structure, and relaxing or resizing it with learned potentials", "space_group": "Cmcm", "cell": {"a": 11.088, "b": 6.675, "c": 11.342}, "sites": [["Ba", "8e", 0.2017, 0, 0], ["Ir", "8f", 0, 0.3018, 0.1316], ["Ir", "8g", 0.1251, 0.658, 0.25], ["Si", "4c", 0, 0.98, 0.25], ["Si", "8f", 0, 0.3489, 0.5735], ["Si", "8g", 0.1859, 0.3052, 0.25]]}}, "notes_on_the_results": {"notes": ["With a gap as narrow as this crystal's, r²SCAN can put the wrong valley lowest, as it does in Ge.", "The relaxed crystal is itself among the listed phases, one built by analogy with a form of Ba₂Ir₄Ge₅.", "No moments survive from a start with parallel spins.", "The band gap is indirect, from a point near k = (0.5, 0.17, 0.44) to a point near k = (0.7, 0.35, 0). The least direct gap lies at a point near k = (0.58, 0, 0.41). Here k is in the reciprocal axes of the conventional cell."]}, "run_times": {"relaxation_and_ground_state": ["The learned potential PET-MAD, first guess at the structure, which DFT may not use (22 atoms): 12 s on 4 vCPUs (Intel Xeon).", "Our DFT code, r²SCAN single point, 2 runs (22 atoms): 16 s (32 k-points) and 25 s (24 k-points, spin-polarised) on 4 vCPUs.", "Our DFT code, r²SCAN single point, 2 runs (22 atoms): 11 s (128 k-points) and 12 s (108 k-points) on 16 vCPUs (AMD EPYC).", "Our DFT code, r²SCAN relaxation (22 atoms, 48 k-points, 6 steps): 10 s on 16 vCPUs (AMD EPYC).", "Our DFT code, r²SCAN single point with band energies, 5 runs (22 atoms, 75 k-points): from 10 s (bands at 15 k-points) to 18 s (bands at 78 k-points) on 16 vCPUs (AMD EPYC), summing to 73 s.", "Our DFT code, r²SCAN+SOC single point with band energies (22 atoms, 32 k-points, bands at 14 k-points): 33 s on 16 vCPUs (AMD EPYC).", "Together these used 41 vCPU-minutes."]}}